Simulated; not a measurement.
{"formula": "CsKSb2O4", "space_group": "C2", "property": "Bader charges", "method": {"name": "r²SCAN, with Bader's analysis of the density", "program": "our DFT code", "known_error": "In our tests on over 100 crystals, our DFT code's and VASP's mean charges of an element differed by 0.01 e in the median, and by about 0.3 e at most, in perchlorates, where our DFT code's match a calculation with all the electrons."}, "notes": ["A Bader charge is not an oxidation state: in a salt it's usually smaller, and in an alloy it also counts how the atoms share the space.", "Our own script averages the atoms' charges, and gives any maximum of the density on a bond between two like atoms of a non-metal or metalloid to those atoms.", "The values leave out spin–orbit coupling.", "The remaining notes are on the crystal's structure and ground state.", "The gap in r²SCAN is typically 20 to 30% too narrow, by our tests."], "values": {"mean_charges_e": {"Cs": 0.83, "K": 0.87, "Sb": 1.8, "O": -1.33}, "mean_basin_volumes_Å3": {"Cs": 35.9, "K": 22.9, "Sb": 26.3, "O": 17.3}}, "structure": {"cell": {"a": 7.865, "b": 9.996, "c": 5.554, "beta": 123.77}, "sites": [["Cs", "2a", 0, 0, 0], ["K", "2b", 0, 0.7253, 0.5], ["Sb", "2a", 0, 0.4193, 0], ["Sb", "2b", 0, 0.2563, 0.5], ["O", "4c", 0.1818, 0.3757, 0.4586], ["O", "4c", 0.1817, 0.2971, 0.9632]], "relaxed_in": "r²SCAN", "starting_structure": "a calculated one from the Open Quantum Materials Database"}, "ground_state": {"method": "r²SCAN", "program": "our DFT code", "energy_above_hull_meV_per_atom": 21, "magnetic_order": "none"}, "run_times": {"this_property": ["Our DFT code, r²SCAN single point with Bader charges (8 atoms, 224 k-points): 42 s on 4 vCPUs (Intel Xeon)."]}}